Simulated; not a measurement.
{"formula": "Hf5Si4", "space_group": "P6_3/mcm", "property": "relaxed structure and formation energy", "method": {"name": "r²SCAN", "program": "dft", "known_error": "On alloys and other crystals with few anions or none in our tests, it missed measured formation enthalpies by 0.05 eV per atom and volumes by 1.5% on average. Its competing phases and elements may have used any of our builds. Put on one zero, their energies agreed within 0.13 meV per atom in nine of ten, but about one magnetic run in fifty ended in another state."}, "notes": ["A learned potential took the relaxation's first steps, and DFT finished it. No distortion of lower symmetry was looked for, except any that an order of spins or orbitals brings, so the crystal may be unstable against one.", "The values with spin–orbit coupling rest on a further run, with no atom moved. All the others leave it out.", "The hull is built from a list of measured and predicted phases of these elements, in the same method. Most of those were relaxed by a learned potential and then loosely by DFT, which in a few left the potential's cell as it was.", "In our tests the cohesive energies of 22 transition metals missed by 0.4 eV per atom on average, and a compound carries its elements' errors in proportion.", "The states at the Fermi level are averaged over about 0.1 eV.", "A label such as Hf1 counts that element's sites, in the structure's order.", "The formation energy is relative to hcp Hf and diamond Si."], "values": {"formation_energy_eV_per_atom": -0.759, "energy_above_hull_meV_per_atom": 91, "cohesive_energy_eV_per_atom": 6.37, "band_gap_eV": 0.0, "states_at_fermi_level_per_eV_per_atom": 0.36, "unenhanced_sommerfeld_coefficient_mJ_per_K2_per_mol_of_atoms": 0.84, "density_g_per_cm3": 10.54, "volume_Å3_per_atom": 17.59, "magnetic_order": "none", "formation_energy_with_spin_orbit_eV_per_atom": -0.76, "band_gap_with_spin_orbit_eV": 0.0, "states_at_fermi_level_with_spin_orbit_per_eV_per_atom": 0.36, "dimensions_of_bonding": 3, "is_polar": false, "nearest_neighbours_Å": {"Hf–Si": 2.6, "Hf–Hf": 2.78}, "neighbours": {"Hf1": "8 Hf (2 at 2.78 and 6 at 3.30 Å) and 6 Si at 2.86 Å", "Hf2": "7 Si at 2.60 to 2.95 Å and 8 Hf (4 at 3.30 and 4 at 3.54 Å)", "Si1": "6 Hf at 2.60 Å and 2 Si at 2.78 Å", "Si2": "9 Hf at 2.72 to 2.95 Å"}, "lowest_mixture_of_other_formulas": [{"formula": "Hf3Si2", "space_group": "P4/mbm", "share_of_atoms": 0.556, "formation_energy_eV_per_atom": -0.843, "structure_is_from": "the Materials Project"}, {"formula": "HfSi", "space_group": "Pnma", "share_of_atoms": 0.444, "formation_energy_eV_per_atom": -0.857, "structure_is_from": "the Materials Project"}], "energy_above_that_mixture_meV_per_atom": 91}, "structure": {"cell": {"a": 8.114, "c": 5.555}, "sites": [["Hf", "4d", "1/3", "2/3", 0], ["Hf", "6g", 0.271, 0, 0.25], ["Si", "2b", 0, 0, 0], ["Si", "6g", 0.606, 0, 0.25]], "relaxed_in": "r²SCAN", "before_relaxation": {"source": "a calculated one from the Open Quantum Materials Database", "space_group": "P6_3/mcm", "cell": {"a": 8.127, "c": 5.582}, "sites": [["Hf", "4d", "1/3", "2/3", 0], ["Hf", "6g", 0.2717, 0, 0.25], ["Si", "2b", 0, 0, 0], ["Si", "6g", 0.6072, 0, 0.25]]}}, "notes_on_the_results": {"notes": ["Another structure of this formula, one from the Materials Project in space group P4_12_12, lies 85 meV per atom below the crystal. That structure has a formation energy of −0.844 eV per atom and 17.7 Å³ per atom, and is listed with 36 atoms in its primitive cell. On its own mesh of k-points, that structure's gap is zero in r²SCAN. The Materials Project or the COD lists a sample in that space group.", "The relaxed crystal is itself among the listed phases, one built by analogy with a form of Hf₅Sn₄.", "No lower state came from starting with parallel or opposed spins."]}, "run_times": {"relaxation_and_ground_state": ["The learned potential PET-MAD, first guess at the structure, which DFT may not use (18 atoms): 18 s on 4 vCPUs (AMD EPYC).", "r²SCAN single point, 5 runs (18 atoms): from 34 s (175 k-points, light settings) to 47 s (324 k-points) on 4 vCPUs (Intel Xeon), summing to 3.3 min.", "r²SCAN single point, 8 runs (spin-polarised, light settings): from 9 s (18 atoms, 175 k-points) to 86 s (36 atoms, 100 k-points) on 16 vCPUs (Intel Xeon), summing to 4.6 min.", "r²SCAN relaxation, 2 runs (18 atoms): 10 s (324 k-points, 4 steps) and 13 s (175 k-points, 5 steps) on 16 vCPUs.", "r²SCAN single point with band energies (18 atoms, 175 k-points, bands at 78 k-points): 37 s on 16 vCPUs (Intel Xeon).", "r²SCAN single point with density of states (18 atoms, 96 k-points, 768-point k-mesh for the density of states): 18 s on 16 vCPUs (Intel Xeon).", "r²SCAN+SOC single point with density of states (18 atoms, 96 k-points, 768-point k-mesh for the density of states): 86 s on 16 vCPUs (Intel Xeon).", "Together these used 2.2 vCPU-hours."]}}